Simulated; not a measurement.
{"formula": "CrZr6I12", "space_group": "R-3", "property": "band gap", "method": {"name": "HSE06, without phonons or spin–orbit coupling, but for the values that name the coupling", "program": "dft", "known_error": "In our tests on eight compounds of Cr, Fe, Co or Ni without moments, HSE06's gap was always wider than the measured one, by 0.5 to 2.3 eV, about as much as it lay above plain r²SCAN's."}, "notes": ["HSE06's band edges were sought on its k-mesh, at points where the ground state's bands lie at or near their edges, and where its own levels pointed to a narrower gap. So a place that symmetry doesn't fix is usually taken from those bands, and is only rough.", "The change that spin–orbit coupling makes to the gap is from HSE06 made self-consistent with it.", "Coordinates of k are in the reciprocal axes of the conventional cell.", "The remaining notes are on the crystal's structure and ground state.", "r²SCAN puts the magnetic metals Cr, Fe and Co too low in energy beside many of their compounds, so this crystal's energy above the hull may be too high."], "values": {"band_gap_eV": 1.59, "gap_type": "indirect", "valence_top_at": "near k = (0.53, 0, 0.08)", "conduction_bottom_at": "zone-boundary point k = (0.5, 0, 0.5)", "least_direct_gap_eV": 1.62, "least_direct_gap_at": "zone-boundary point k = (0.5, 0, 0.5)", "band_gap_with_spin_orbit_eV": 1.57, "least_direct_gap_with_spin_orbit_eV": 1.6}, "structure": {"cell": {"a": 14.855, "c": 10.134}, "sites": [["Cr", "3a", 0, 0, 0], ["Zr", "18f", 0.0434, 0.151, 0.8578], ["I", "18f", 0.0241, 0.5874, 0.6652], ["I", "18f", 0.0516, 0.1789, 0.3289]], "relaxed_in": "r²SCAN+rVV10", "starting_structure": "a calculated one from the Materials Cloud three-dimensional crystals database, as copied in the data set Massive Atomic Diversity"}, "ground_state": {"method": "r²SCAN+rVV10", "program": "dft", "energy_above_hull_meV_per_atom": 1, "band_gap_eV": 1.06, "band_gap_with_spin_orbit_eV": 1.04, "magnetic_order": "none"}, "notes_on_the_results": {"notes": ["At their nearest, the two edges' k-points lie 0.26 Å⁻¹ apart."]}, "run_times": {"this_property": ["HSE06 single point with band energies (19 atoms, 3×3×3 k-mesh, bands at 4 k-points): 41 s on 32 vCPUs (AMD EPYC).", "HSE06 single point with band energies (19 atoms, 2×2×2 k-mesh, bands at 1 k-point): 20 s on 16 vCPUs (AMD EPYC).", "HSE06+SOC single point with band energies (19 atoms, 2×2×2 k-mesh, bands at 1 k-point): 1.7 min on 32 vCPUs (AMD EPYC).", "Together these used 81 vCPU-minutes."]}}